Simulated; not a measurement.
{"formula": "BaGeSi3O9", "space_group": "P-6c2", "property": "point defect", "of": {"defect": "K on Ba's site"}, "method": {"name": "r²SCAN supercell at one k-point, searched from several starting structures in PBEsol, corrected for its size, and set against HSE06's band edges", "program": "VASP 6.6.1, with our DFT code for the band edges and the permittivity, and pydefect 0.10.1 for the correction", "known_error": "Twenty-four acceptors' levels were 0.26 eV from measured ones on average, and mostly too deep, and localised holes were up to 0.8 eV too deep; formation energies were 0.5 eV off for Schottky and Frenkel pairs, nearly all in halides, and a like calculation of neutral oxygen vacancies was 0.8 eV off."}, "notes": ["Charges from +1 to −1 were calculated, in a supercell of 84 atoms whose images lie 9.6 Å apart. There, at one mean-value k-point, away from Γ, VASP relaxed eight defect structures with PBEsol, and then, with r²SCAN, the best at each charge that the defect held. A relaxation stops, often at its first step in the second functional, once it is predicted to gain under 4 meV more in the first or 8 meV in the second, and that gain is counted. One that runs out of steps may have up to 50 meV left. The size correction (after Kumagai and Oba) uses a static permittivity of 7.6 to 8.5 by axis.", "The remaining notes are on the crystal's structure and ground state.", "The gap in r²SCAN is typically 20 to 30% too narrow, by our tests."], "caution": "Some of these results are doubtful; see the notes after them.", "structure": {"cell": {"a": 6.599, "c": 9.572}, "sites": [["Ba", "2a", 0, 0, 0], ["Ge", "2c", "1/3", "2/3", 0], ["Si", "6k", 0.4529, 0.039, 0.25], ["O", "6k", 0.4075, 0.2635, 0.25], ["O", "12l", 0.1013, 0.4281, 0.1097]], "relaxed_in": "r²SCAN", "starting_structure": "a calculated one from the Materials Cloud three-dimensional crystals database, as copied in the data set Massive Atomic Diversity"}, "values": {"host_band_gap_eV": 6.0, "stable_charges": [0, -1], "further_charges_may_be_stable": true, "transition_levels": [{"charges": "0/-1", "above_valence_band_eV": 1.31, "below_conduction_band_eV": 4.69, "kind": "hole localised at the defect"}], "formation_energy_with_fermi_level_at_valence_band_top_eV": {"0": 1.66, "-1": 2.97}, "formation_energy_with_fermi_level_in_mid_gap_eV": -0.02, "growth_for_these_energies": {"favours_the_defect": "most", "chemical_potentials_from_elements_at_0_K_eV": {"K": -3.06, "Ba": -6.45}, "in_equilibrium_with": ["O₂ gas at 1000 K and 1 bar", "solid GeO₂ from the Materials Project", "solid K₂GeSi₆O₁₅ from the Materials Project"]}, "unpaired_electrons": {"0": 1, "-1": 0}, "capture_of_a_carrier": {"charge_before": 0, "captures": "electron", "zero_phonon_line_eV": 4.69, "relaxation_energy_eV": 1.34, "mean_phonon_energy_meV": 80, "huang_rhys_factor": 16.8, "classical_barrier_to_nonradiative_capture_eV": 2.09, "emission_peak_if_radiative_eV": 3.35, "emission_width_at_300_K_eV": 0.81}}, "ground_state": {"method": "r²SCAN", "program": "our DFT code", "energy_above_hull_meV_per_atom": 0, "magnetic_order": "none"}, "notes_on_the_results": {"notes": ["Aligned by the mean electrostatic potential, HSE06's valence-band top lies 0.86 eV below r²SCAN's, and its conduction-band bottom 0.33 eV above r²SCAN's, whose gap is 4.80 eV with the supercell's settings. Unless it is said below, a deep level stays put while those edges move, so its depth changes by that edge's shift.", "At the level (0/−1) the hole is localised on a single O (one with 1 Ge, 1 K and 1 Si neighbours). Its energy is taken from the orbital that it empties, in the distorted cell with that orbital filled, since r²SCAN would spread it out, and moves with the valence-band top from r²SCAN to HSE06. It isn't known whether the defect can turn positive, since no starting structure put a second hole into the first one's distortion.", "At a charge of −1, it has 12 O at 2.79 to 3.41 Å, where Ba had 12 O at 2.76 to 3.36 Å. At a charge of 0 the defect has the localised hole. 74% of its orbital is on one O, with 11% on another O nearby. The first O's bond to Si, of 1.59 Å, lengthens by 0.07 Å, its bond to Ge, of 1.85 Å, lengthens by 0.16 Å, and its bond to K, of 2.79 Å, lengthens by 0.10 Å.", "At a charge of 0 the defect can capture an electron from the conduction-band bottom, which frees 4.69 eV. The atoms then move, by 2.2 amu^½ Å in mass-weighted distance, and give 1.34 eV to phonons, so the emission peaks at 3.35 eV. Of that relaxation, 0.41 eV is the correction for the cell's size, mostly for the ions' polarisation beyond it. The motion and its forces are only those within the cell. By the forces that set off that motion, the phonons' mean energy is 80 meV, and so the Huang–Rhys factor is 17. That makes the band 0.77 eV wide at half its height in the cold, and 0.81 eV at 300 K. The two states' parabolas cross 2.1 eV up, which is the classical barrier to capture without light. Any error in HSE06's gap passes into these energies. Stiff modes rule the phonons' mean energy, so the Huang–Rhys factor is a lower bound. The electron is taken from its band's edge, though by this method it first traps itself in this crystal, by perhaps 0.18 eV, which would lower the zero-phonon line by as much. In our tests in GaN, this method's emission peaks were 0.15 to 0.9 eV too low.", "By this method a hole also traps itself in the perfect crystal, by 0.69 eV, so no more than the rest of its depth binds it to the defect.", "O₂ is taken as no richer than at 1000 K and 1 bar, and all else is at 0 K. With the Fermi level less than 3.02 eV below the conduction-band bottom its energy is below zero, so it would form until it had pushed the Fermi level back.", "Only the nearest neighbours are listed, so longer bonds may be left out. HSE06 often makes so wide a gap too narrow, by a few tenths of an eV or, in the widest, by over 2 eV, so levels may lie further from one edge or both than is given, and one just inside the true gap may be missed. The edges' error also passes into the formation energies of charged states, and of those with a shallow or localised carrier."]}, "run_times": {"this_property": ["Our DFT code, r²SCAN single point (28 atoms, 48 k-points): 13 s on 4 vCPUs (AMD EPYC).", "Our DFT code, HSE06 single point with band energies (28 atoms, 18 k-points, bands at 1 k-point): 77 s on 16 vCPUs (AMD EPYC).", "Our DFT code, r²SCAN single point with band energies (28 atoms, 75 k-points, bands at 4 k-points): 19 s on 4 vCPUs (AMD EPYC).", "Our DFT code, r²SCAN DFPT Γ-point phonons, permittivity and Born charges with their ground state (28 atoms, 48 k-points, further k-points of its own for the field's response): 85 s on 16 vCPUs (AMD EPYC).", "pydefect, finite-size charge corrections, 12 runs: 2 to 3 s each on 4 vCPUs (AMD EPYC), summing to 27 s.", "Its runs, timed or not, include those on the perfect crystal, and any on an element, but not those behind its hull of competing phases."]}}